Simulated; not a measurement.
{"fragment": "Al(CH3)Br2", "formula": "AlCH3Br2", "face": "Al₃Ta(110)", "about": "Part of a network of reactions for the thermal atomic layer deposition of Al3Ta on itself. The slab was cut from the crystal at rev-vdW-DF2's lattice (a = 3.846, c = 8.550 Å), and is 8.1 Å thick, with its lowest 57% of atoms held and Al outermost. In rev-vdW-DF2 it had the lowest surface energy of 23 endings of 9 low-index faces that aren't polar, each in its smallest cell, at chemical potentials midway between those of the film's equilibria with its two neighbouring solids. In rev-vdW-DF2's tests of this slab with Cl, CO and an adatom, a finer k-mesh than the energies' moved an energy of adsorption by up to 0.01 eV (0.7%), a wider cell (where the site was the same) by 0.01 eV (0.6%), and more held layers by 0.04 eV (2.3%), where the percentages are of those energies' mean size.", "method": "Plane-wave PAW DFT. rev-vdW-DF2 made the structures and vibrations, from starts that learned potentials proposed, and r²SCAN+rVV10, optB88-vdW and RPBE are single points on those structures. optB88-vdW is close kin to rev-vdW-DF2, so their agreement shows little, and RPBE has no dispersion, so it binds large fragments too weakly. A star marks what is adsorbed. Each fragment is alone in its cell on a clean face, where a film that grows is crowded and rough. Energies are electronic, with no zero-point energy unless they say so. The slab is Al66Ta18, with its lowest 48 atoms held, in a cell of 1.40 nm² by 25 Å, with a dipole correction. Its k-mesh is 2×2 shifted for structures and 3×3 for energies, which are extrapolated from a Gaussian smearing of 0.2 eV. Each energy had a search for lower electronic states. rev-vdW-DF2's also tested for a magnet, and the other methods have spin only where it found one. Free molecules and solids were relaxed in rev-vdW-DF2 too, in cells and meshes of their own, and each method has one cutoff for them and the slab. Atoms count as bonded within 1.22 times the sum of their covalent radii plus 0.1 Å, and hollows of different stacking aren't told apart. Wavenumbers are with the slab held still, so by the reduced mass the stretch of a bond to one of its atoms is too low, by up to about half where that atom is much the lighter.", "search": "The learned potential PET-MAD relaxed 112 starts, which were made by docking it at random sites. It then tried 64 changes to the lowest. Another learned potential relaxed 144 more starts. DFT relaxed 5 of the proposed structures.", "known_errors": ["Against 9 binding energies of H, O and small molecules on Ru, Rh and Ir, derived from measurements, the mean absolute error was 0.33 eV (29% of the mean size) in rev-vdW-DF2, 0.49 (43%) in r²SCAN+rVV10, 0.33 (29%) in optB88-vdW and 0.29 (25%) in RPBE. In rev-vdW-DF2, all of them were too strong. RPBE's error is mostly that of NH₃ and two alkanes, which it binds too weakly or not at all. In rev-vdW-DF2, 7 differences between them of over 0.2 eV (0.61 on average) were 25% off, and 100% had the right sign. So rev-vdW-DF2 missed our pass mark (0.2 eV and 25%, with differences under 50% off and 85% right in sign). Trends between faces are barely tested. No measured case had a halogen, a precursor or a large ligand, or was on Mo or a compound.", "In all 26 whole reactions that were checked against tabulated enthalpies (of metal halides, carbonyls and RuO₄), all four methods put the way from the gaseous precursor to the film too far uphill, by a mean 1.6 to 1.9 eV a molecule (47% to 57% of the mean size). Their spread doesn't show this error, and how it's shared among the steps is unknown.", "A random 75 early fragments were searched again, about three times as hard and from another seed. In rev-vdW-DF2 that found a state over 0.1 eV lower (3% of a mean formation energy) in 6 of them, by at most 0.8 eV. The larger ones among them had had about 50 to 65 starts on PET-MAD, where later ones have 112."], "first_starts_that_became_something_else_on_PET-MAD": {"Al(CH3)Br* + Br*": 1}, "adsorption_energy_eV": {"reaction": "Al(CH3)Br2(g) → Al(CH3)Br2*", "rev-vdW-DF2": -2.09, "r²SCAN+rVV10": -2.21, "optB88-vdW": -2.07, "RPBE": -1.19, "range": "1.02 eV, 54% of their mean size (0.14 eV without RPBE)", "signs": "agree"}, "formation_energy_eV": {"reaction": "Al(solid) + 2 HBr(g) + CH4(g) → Al(CH3)Br2* + 1.5 H2(g)", "rev-vdW-DF2": -3.6, "r²SCAN+rVV10": -3.76, "optB88-vdW": -3.83, "RPBE": -2.61, "range": "1.22 eV, 35% of their mean size (0.23 eV without RPBE)", "signs": "agree"}, "desorption": {"about": "Whole, by detailed balance with an ideal gas, assuming that every collision sticks with no barrier, on 15 sites a nm². It may react sooner. The adsorbate's atoms vibrate harmonically on a rigid slab, with imaginary modes and those under 50 cm⁻¹ raised to that, which understates the entropy of what is loosely bound.", "°C": [200, 300, 400], "rev-vdW-DF2_zero_point_change_on_adsorbing_eV": 0.0, "free_energy_of_adsorption_at_10_Pa_eV": {"rev-vdW-DF2": [-0.75, -0.48, -0.22], "r²SCAN+rVV10": [-0.88, -0.61, -0.35], "optB88-vdW": [-0.74, -0.47, -0.21], "RPBE": [0.15, 0.42, 0.68]}, "log10_rate_constant_per_s": {"rev-vdW-DF2": [-4.2, -0.5, 2.0], "r²SCAN+rVV10": [-5.6, -1.7, 1.1], "optB88-vdW": [-4.1, -0.4, 2.1], "RPBE": [5.4, 7.4, 8.8], "range": [11.0, 9.1, 7.7], "range_without_RPBE": [1.5, 1.3, 1.0]}}, "in_rev-vdW-DF2": {"bonded": "Al to 4 Al and 1 Ta; Br to 1 Al (×2)", "bonds_to_the_slab_Å": {"Al1–Ta(s)": [2.8], "Al1–Al(s)": [2.99, 3.01, 3.04, 3.07], "Br2–Al(s)": [2.52], "Br3–Al(s)": [2.51]}, "own_bonds_Å": {"Al1–Br2": 2.58, "Al1–Br3": 2.58, "Al1–C4": 1.98, "C4–H5": 1.1, "C4–H6": 1.1, "C4–H7": 1.1}, "bader_charge_e": -0.86, "bader_charges_e": {"Al1": 1.49, "Br2": -0.81, "Br3": -0.81, "C4": -0.7, "H5": -0.01, "H6": 0.01, "H7": -0.02}, "work_function_eV": {"clean": 4.01, "with_it": 4.36}, "d_band_centre_of_the_bonded_atoms_when_clean_eV": 0.47, "largest_move_of_a_slab_atom_Å": 0.12, "wavenumbers_cm-1": "19 40 47 70 88 118 125 137 144 180 231 237 597 637 650 1173 1387 1390 2920 2988 3003", "poses_and_their_eV_above_it_on_the_structures_mesh": [["Al to 4 Al and 1 Ta; Br to 1 Al (×2)", 0.0], ["Al to 4 Al and 1 Ta; Br to 1 Al (×2)", 0.16]], "structure_Å": "Al1 0.00 0.00 1.60; Br2 1.34 1.96 2.61; Br3 1.49 -1.85 2.60; C4 -1.49 -0.12 2.89; H5 -1.88 -1.15 2.95; H6 -1.14 0.15 3.89; H7 -2.33 0.54 2.63; Ta(s) 0.13 0.02 -1.20; Al(s) 1.54 -2.16 0.11; Al(s) -1.25 2.18 -0.07; Al(s) -1.25 -2.15 -0.07; Al(s) 1.54 2.19 0.11"}, "run_times": ["a search for a fragment's poses with the learned potential PET-MAD (91 atoms): 371 s on 16 vCPUs (AMD EPYC).", "relaxations with a learned potential, and not DFT (91 atoms): 20 s on one shared H100.", "rev-vdW-DF2 relaxation of a slab, 6 runs (84 to 91 atoms): 35 to 479 s each on 16 vCPUs (AMD EPYC, Intel Xeon).", "rev-vdW-DF2 single point on a slab, with a search for lower electronic states, 3 runs (84 to 91 atoms): 18 to 240 s each on 16 vCPUs (AMD EPYC).", "r²SCAN+rVV10 single point on a slab, with a search for lower electronic states, 2 runs (84 to 91 atoms): 126 to 300 s each on 16 vCPUs (AMD EPYC, Intel Xeon).", "optB88-vdW single point on a slab, with a search for lower electronic states, 2 runs (84 to 91 atoms): 29 to 67 s each on 16 vCPUs (AMD EPYC).", "RPBE single point on a slab, with a search for lower electronic states, 2 runs (84 to 91 atoms): 28 to 37 s each on 16 vCPUs (AMD EPYC).", "rev-vdW-DF2 force constants of an adsorbate by finite differences in the DFT code, 2 runs (91 atoms): 402 to 587 s each on 16 vCPUs (AMD EPYC, Intel Xeon)."]}